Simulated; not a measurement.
{"step": "AlH(CH3)2* → Al(CH3)2* + H*", "face": "Al₃Ti(110)", "about": "Part of a network of reactions for the thermal atomic layer deposition of Al3Ti on itself. The slab was cut from the crystal at rev-vdW-DF2's lattice (a = 3.833, c = 8.610 Å), and is 8.1 Å thick, with its lowest 57% of atoms held and Al outermost. In rev-vdW-DF2 it had the lowest surface energy of 23 endings of 9 low-index faces that aren't polar, each in its smallest cell, at chemical potentials midway between those of the film's equilibria with its two neighbouring solids. In rev-vdW-DF2's tests of this slab with Cl, CO and an adatom, a finer k-mesh than the energies' moved an energy of adsorption by up to 0.03 eV (1.9%), a wider cell (where the site was the same) by 0.007 eV (0.5%), and more held layers by 0.07 eV (4.5%), where the percentages are of those energies' mean size.", "method": "Plane-wave PAW DFT in our DFT code. rev-vdW-DF2 made the structures and vibrations, from starts that learned potentials proposed, and r²SCAN+rVV10, optB88-vdW and RPBE are single points on those structures. optB88-vdW is close kin to rev-vdW-DF2, so their agreement shows little, and RPBE has no dispersion, so it binds large fragments too weakly. A star marks what is adsorbed. Each fragment is alone in its cell on a clean face, where a film that grows is crowded and rough. Energies are electronic, with no zero-point energy unless they say so. The slab is Al66Ti18, with its lowest 48 atoms held, in a cell of 1.40 nm² by 25 Å, with a dipole correction. Its k-mesh is 2×2 shifted for structures and 3×3 shifted for energies, which are extrapolated from a Gaussian smearing of 0.2 eV. Each energy had a search for lower electronic states. rev-vdW-DF2's also tested for a magnet, and the other methods have spin only where it found one. Wavenumbers are with the slab held still, so by the reduced mass the stretch of a bond to one of its atoms is too low, by up to about half where that atom is much the lighter. Reactants and products are each at their lowest found, and apart, from runs that aren't among those timed here. For a metal complex that any cycle doses, a whole silane, H2, O2, O3 and N2O, that is only among the forms in which it lands from the gas. Free molecules and solids were relaxed in rev-vdW-DF2 too, in cells and meshes of their own, and each method has one cutoff for them and the slab. Atoms count as bonded within 1.22 times the sum of their covalent radii plus 0.1 Å, and hollows of different stacking aren't told apart.", "search": "The learned potential PET-MAD began 18 scans and 40 guesses with the bonds half made, and refined the lowest, which it also tried at 24 other places. Another learned potential climbed from 32 copies of the lowest tops. DFT tried 3 of the lowest paths, and a lower one may exist. Moves between sites and conformers are taken to be faster than the step. One calculator jumped between all these structures, which is the likely cause of any warning on its trajectory's energy.", "known_errors": ["Against 15 barriers of small molecules on Ru, Rh, Ir and NiAl, derived from measurements (three are those of functionals that match molecular beams, one of them RPBE), the mean absolute error was 0.41 eV (46% of the mean size) in rev-vdW-DF2, 0.50 (55%) in r²SCAN+rVV10, 0.35 (39%) in optB88-vdW and 0.16 (18%) in RPBE. On average rev-vdW-DF2 put the 7 from the gas 0.56 eV (77%) too low, the 5 splittings on the surface 0.29 eV (31%) too low and the 3 recombinations 0.28 eV (22%) too high. In rev-vdW-DF2, 29 differences between them of over 0.2 eV (0.87 on average) were 58% off, and 86% had the right sign. So rev-vdW-DF2 missed our pass mark (0.2 eV and 25%, with differences under 50% off and 85% right in sign). RPBE met it. Trends between faces are barely tested. No measured case had a halogen, a precursor or a large ligand, or was on Mo or a silicide.", "In all 26 whole reactions that were checked against tabulated enthalpies (of metal halides, carbonyls and RuO₄), all four methods put the way from the gaseous precursor to the film too far uphill, by a mean 1.6 to 1.9 eV a molecule (47% to 57% of the mean size). Their spread doesn't show this error, and how it's shared among the steps is unknown.", "A random 162 steps were searched again on PET-MAD alone, about three times as hard and from another seed. In rev-vdW-DF2 its top was over 0.1 eV lower (about 14% of a typical barrier) in 24, and that much higher in 11. Only 10 of the lower ones were converged saddles that lead to the products, and those were at most 0.5 eV lower.", "As a test of the program alone, VASP made r²SCAN+rVV10 single points on the same structures for 1099 steps of smaller fragments without spin. Its barriers differed from our DFT code's by a mean 0.004 eV (0.6% of their mean size), and by at most 0.03."], "outcome": "The top is a saddle that was converged on DFT's forces, with a negative curvature along its mode. DFT relaxations from its two sides gave the structures before and after it. Those could stop at 0.05 eV/Å, so either may be a shelf and no true minimum.", "top_above_the_reactants_eV": {"rev-vdW-DF2": 0.39, "r²SCAN+rVV10": 0.47, "optB88-vdW": 0.39, "RPBE": 0.39, "range": "0.08 eV, 20% of their mean size (0.08 eV without RPBE)"}, "top_above_the_free_molecule_eV": {"rev-vdW-DF2": -1.1, "r²SCAN+rVV10": -1.23, "optB88-vdW": -1.05, "RPBE": -0.42, "range": "0.81 eV, 85% of their mean size (0.18 eV without RPBE)", "signs": "agree"}, "reaction_energy_eV": {"rev-vdW-DF2": 0.01, "r²SCAN+rVV10": 0.07, "optB88-vdW": 0.02, "RPBE": 0.05, "range": "0.06 eV, of values near zero (0.06 eV without RPBE)", "signs": "too near zero to tell"}, "rates": {"about": "By transition-state theory, at kT/h over the highest in free energy of the top and the two sides, with no tunnelling, diffusion or count of equivalent paths. Where two fragments meet, a constant is per site, and is to be multiplied by both coverages. The adsorbate's atoms vibrate harmonically on a rigid slab, with imaginary modes and those under 50 cm⁻¹ raised to that, which understates the entropy of what is loosely bound.", "°C": [200, 300, 400], "forward": {"rev-vdW-DF2_zero_point_change_to_the_top_eV": -0.08, "rev-vdW-DF2_prefactor_over_the_top_at_300_°C_per_s": "1.9e+13", "log10_rate_constant_per_s": {"rev-vdW-DF2": [9.9, 10.6, 11.1], "r²SCAN+rVV10": [9.0, 9.8, 10.4], "optB88-vdW": [10.0, 10.6, 11.1], "RPBE": [10.0, 10.6, 11.1], "range": [1.0, 0.8, 0.7], "range_without_RPBE": [1.0, 0.8, 0.7]}}, "backward": {"rev-vdW-DF2_zero_point_change_to_the_top_eV": -0.06, "rev-vdW-DF2_prefactor_over_the_top_at_300_°C_per_s": "7.1e+12", "log10_rate_constant_per_s": {"rev-vdW-DF2": [9.3, 10.0, 10.5], "r²SCAN+rVV10": [9.0, 9.7, 10.3], "optB88-vdW": [9.5, 10.1, 10.6], "RPBE": [9.8, 10.4, 10.8], "range": [0.8, 0.7, 0.5], "range_without_RPBE": [0.5, 0.4, 0.3]}}, "from_the_gas": {"about": "Of an ideal gas that is trapped at every collision, and then either leaves or takes this step, on 15 sites a nm².", "collisions_per_site_and_s_at_10_Pa": [11000.0, 9600.0, 8900.0], "log10_chance_per_collision": {"rev-vdW-DF2": [0.0, 0.0, 0.0], "r²SCAN+rVV10": [0.0, 0.0, 0.0], "optB88-vdW": [0.0, 0.0, 0.0], "RPBE": [-0.3, -0.8, -1.2], "range": [0.3, 0.8, 1.2], "range_without_RPBE": [0.0, 0.0, 0.0]}}}, "in_rev-vdW-DF2": {"apart": {"AlH(CH3)2*": "Al to 2 Al and 1 Ti; C to 1 Al; H to 1 Al", "Al(CH3)2*": "Al to 4 Al and 1 Ti", "H*": "H to 2 Al and 1 Ti"}, "along_the_path": {"before": {"eV_against_the_top_on_the_structures_mesh": -0.29, "parting_Al1–H10_Å": 1.83, "bonded": "Al to 2 Al and 1 Ti; H to 1 Al"}, "top": {"eV_against_the_top_on_the_structures_mesh": 0.0, "parting_Al1–H10_Å": 2.33, "bonded": "Al to 4 Al and 1 Ti; H to 1 Al"}, "after": {"eV_against_the_top_on_the_structures_mesh": -0.05, "parting_Al1–H10_Å": 2.74, "bonded": "Al to 4 Al and 1 Ti; H to 2 Al"}}, "at_the_top": {"bonds_to_the_slab_Å": {"Al1–Ti(s)": [2.88], "Al1–Al(s)": [2.89, 2.9, 3.08, 3.11], "H10–Al(s)": [1.73]}, "own_bonds_Å": {"Al1–C2": 2.0, "Al1–C6": 2.0}, "bader_charge_e": -0.84, "bader_charges_e": {"Al1": 1.46, "C2": -0.7, "C6": -0.71}, "work_function_eV": {"clean": 4.3, "with_it": 4.46}, "d_band_centre_of_the_bonded_atoms_when_clean_eV": 1.23, "largest_move_of_a_slab_atom_Å": 0.12, "wavenumbers_cm-1": "275i 56 72 93 124 130 145 154 193 203 469 538 556 576 608 628 713 1154 1162 1292 1386 1389 1394 1401 2904 2906 2973 2975 2996 2997", "structure_Å": "Al1 0.00 0.00 1.57; C2 1.60 0.22 2.75; H3 1.55 -0.53 3.55; H4 1.55 1.21 3.24; H5 2.58 0.15 2.26; C6 -1.61 -0.11 2.75; H7 -2.60 -0.10 2.25; H8 -1.56 -0.99 3.40; H9 -1.57 0.78 3.41; H10 0.26 -2.31 1.43; Ti(s) -0.04 0.13 -1.30; Al(s) 1.34 2.27 -0.03; Al(s) -1.37 -2.02 0.01; Al(s) -1.40 2.27 -0.02; Al(s) 1.35 -2.09 0.10"}}, "run_times": ["a search for a fragment's poses with the learned potential PET-MAD (94 atoms): 1,845 s on 16 vCPUs (Intel Xeon).", "a search for a step's saddles with the learned potential PET-MAD (94 atoms): 968 s on 16 vCPUs (Intel Xeon).", "rev-vdW-DF2 search for a saddle and its ends in our DFT code, with the learned potential PET-MAD choosing the steps (94 atoms): 849 s on 16 vCPUs (AMD EPYC).", "rev-vdW-DF2 relaxation of a slab in our DFT code (84 atoms): 22 s on 16 vCPUs (AMD EPYC).", "rev-vdW-DF2 single point on a slab in our DFT code, with a search for lower electronic states, 3 runs (84 to 94 atoms): 16 to 619 s each on 16 vCPUs (AMD EPYC, Intel Xeon).", "r²SCAN+rVV10 single point on a slab in our DFT code, with a search for lower electronic states, 2 runs (84 to 94 atoms): 87 to 316 s each on 16 vCPUs (AMD EPYC, Intel Xeon).", "optB88-vdW single point on a slab in our DFT code, with a search for lower electronic states, 2 runs (84 to 94 atoms): 23 to 43 s each on 16 vCPUs (AMD EPYC).", "RPBE single point on a slab in our DFT code, with a search for lower electronic states, 2 runs (84 to 94 atoms): 21 to 27 s each on 16 vCPUs (AMD EPYC).", "searches for saddles and their ends with a learned potential, and not DFT (94 atoms): 11 s on one shared H100.", "rev-vdW-DF2 force constants of an adsorbate by finite differences in our DFT code, 2 runs (94 atoms): 994 to 1,226 s each on 16 vCPUs (Intel Xeon)."]}